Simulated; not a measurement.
{"formula": "BaSrHfSnO6", "space_group": "F-43m", "property": "spin–orbit splittings at the band edges", "method": {"name": "r²SCAN with spin–orbit coupling", "program": "dft", "known_error": "In our tests on 11 semiconductors with no atom heavier than tellurium, r²SCAN's split-off energies were typically 5% under the measured ones (in Carrier and Wei, arXiv:cond-mat/0403409), while its gaps are usually too narrow, and its spin splittings have had only one test against measurement (Sakano et al., arXiv:1205.3005)."}, "notes": ["The bands, and so the gap, were made self-consistent with spin–orbit coupling, with no atom moved.", "The remaining notes are on the crystal's structure and ground state.", "The gap in r²SCAN is typically 20 to 30% too narrow, by our tests."], "values": {"r²SCAN_gap_without_the_coupling_eV": 4.88, "r²SCAN_gap_with_the_coupling_eV": 4.88, "valence_top_at": "Γ", "conduction_bottom_at": "Γ", "valence_split_off_energy_eV": 0.018, "valence_spin_splitting_meV": 0, "conduction_spin_splitting_meV": 0, "conduction_spin_splitting_coefficient_α_eV_Å": "under 0.05"}, "structure": {"cell": {"a": 8.242}, "sites": [["Ba", "4a", 0, 0, 0], ["Sr", "4b", 0.5, 0.5, 0.5], ["Hf", "4c", 0.25, 0.25, 0.25], ["Sn", "4d", 0.75, 0.75, 0.75], ["O", "24g", -0.0008, 0.25, 0.25]], "relaxed_in": "r²SCAN", "starting_structure": "a calculated one from the Materials Project"}, "ground_state": {"method": "r²SCAN", "program": "dft", "energy_above_hull_meV_per_atom": 19, "magnetic_order": "none"}, "notes_on_the_results": {"notes": ["Without the coupling, the valence edge at Γ is a threefold level. With it, the edge there is fourfold, counting spins, and a twofold level lies 18 meV lower, which is the split-off energy.", "Without the coupling, the conduction edge isn't a threefold level that lies clear of the other bands, so it gets no split-off energy.", "Spins at the valence edge: the band's two branches lie within 1 meV of each other. At Γ the level is fourfold, or nearly, so no one linear coefficient describes it.", "Spins at the conduction edge: the band's two branches lie within 1 meV of each other. Near Γ they have no splitting that is linear in k, or one with a coefficient under 0.05 eV Å."]}, "run_times": {"this_property": ["r²SCAN+SOC single point with band energies (10 atoms, 4×4×4 k-mesh, with a search for the band edges over many further k-points): 15 s on 16 vCPUs (AMD EPYC)."]}}